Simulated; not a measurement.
{"formula": "Bi12ZnO20", "space_group": "I23", "property": "magnetic ground state among collinear orders", "method": {"name": "r²SCAN", "program": "dft", "known_error": "On oxides and halides that come out as metals without a U in our tests, it told rightly whether a magnet has a net moment or is an antiferromagnet in 25 of 44, and gave moments to 32 of 38 that have no magnetic order. Its competing phases and elements may have used any of our builds. Put on one zero, their energies agreed within 0.13 meV per atom in nine of ten, but about one magnetic run in fifty ended in another state."}, "notes": ["The moments are spins alone, and a site's is that within a sphere whose radius is about 0.4 of its atom's shortest bond.", "A label such as O1 counts that element's sites, in the structure's order.", "The values with spin–orbit coupling rest on a further run, with no atom moved and the spins started along c. All the others leave it out.", "Without a U, r²SCAN can turn an insulating oxide or halide with moments into a metal.", "r²SCAN can give a metal moments that are too large, or that the real one lacks, and can choose the wrong order."], "caution": "Some of these results are doubtful; see the notes after them.", "values": {"magnetic_order": "ferromagnetic", "kind_of_order_is_decided_in_this_method": false, "net_moment_μB_per_formula_unit": 1.56, "magnetisation_T": 0.035, "site_moments_μB": {"O1": 0.12, "O2": 0.04, "O3": 0.06}, "spin_polarisation_at_fermi_level_percent": -56, "with_spin_orbit": {"net_spin_moment_μB_per_formula_unit": 1.54}, "without_it_on_the_same_k_points": {"net_spin_moment_μB_per_formula_unit": 1.52}, "list_of_orders": [{"order": "parallel spins", "energy_meV_per_magnetic_atom": 0}, {"order": "no moments", "energy_meV_per_magnetic_atom": 5.7}]}, "structure": {"cell": {"a": 10.09}, "sites": [["Bi", "24f", 0.0068, 0.1733, 0.6854], ["Zn", "2a", 0, 0, 0], ["O", "8c", 0.114, 0.114, 0.114], ["O", "8c", 0.313, 0.313, 0.313], ["O", "24f", 0.0145, 0.3669, 0.2509]], "relaxed_in": "r²SCAN", "starting_structure": "a calculated one from the Open Quantum Materials Database"}, "ground_state": {"method": "r²SCAN", "program": "dft", "energy_above_hull_meV_per_atom": 58}, "notes_on_the_results": {"notes": ["By their coarse meshes of k-points, the list's energies can be several meV off.", "The polarisation is averaged over about 0.1 eV, and is negative since it favours the minority spin.", "The magnetic order is undecided, since the lowest states are too close to rank with confidence. One of them has no moments, and the values are for another.", "This is the lowest state found from five collinear starts. The list's distances and energies, per magnetic atom, are from rougher runs with fewer k-points, on the structure relaxed from parallel spins. With the full k-points, and relaxed only where that promised a gain, the best other state lies 2.3 meV per magnetic atom higher. The atoms that count as magnetic here are 1/5 of the O.", "The ground state's Fermi level lies about 0.3 eV below a gap of about 2.6 eV, with 2 holes between them for every 33 atoms. It isn't a half-metal: the majority spin has a gap of 2.78 eV, but the Fermi level lies 0.11 eV below it."]}}